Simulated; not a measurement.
{"formula": "Nb4NiRh4", "space_group": "I4/mmm", "property": "electric field gradients and quadrupole couplings", "method": {"name": "r²SCAN", "program": "our DFT code", "known_error": "In our tests on 74 crystals, 83 quadrupole couplings of various elements lay typically 10% from the measured ones, and within 25% four times in five, though small ones can be far off."}, "notes": ["The gradients are for atoms at rest. Vzz is the tensor's principal value of largest size. A coupling is the size of eQVzz/h, for the isotope's tabulated quadrupole moment Q (Stone, IAEA, INDC(NDS)-0833, 2021).", "The gradient at Ni is less sure than the known error says. In our repeats of gradients over 0.3 × 10²¹ V/m² that passed our other checks, our DFT code's and VASP's sizes differed by over a quarter at 17 of 48 sites of Ni and 12 of 44 of Ir, against 4% of all others."], "caution": "Some of these results are doubtful; see the notes after them.", "structure": {"cell": {"a": 8.518, "c": 3.764}, "sites": [["Nb", "8i", 0.3136, 0, 0], ["Ni", "2a", 0, 0, 0], ["Rh", "8h", 0.339, 0.339, 0]], "relaxed_in": "r²SCAN", "starting_structure": "a calculated one from the Alexandria database"}, "values": {"sites": {"Nb": {"Vzz_1e21_V_per_m2": -1.56, "asymmetry": 0.84, "Vzz_axis": "at right angles to c (towards a neighbouring Ni)", "isotope": "93Nb", "quadrupole_coupling_size_MHz": 12.1, "highest_NQR_line_MHz": 1.89}, "Ni": {"Vzz_1e21_V_per_m2": -0.36, "asymmetry": 0.0, "isotope": "61Ni", "quadrupole_coupling_size_MHz": 1.41, "highest_NQR_line_MHz": 0.705}, "Rh": {"Vzz_1e21_V_per_m2": -4.24, "asymmetry": 0.3}}}, "ground_state": {"method": "r²SCAN", "program": "our DFT code", "energy_above_hull_meV_per_atom": 53, "magnetic_order": "none"}, "notes_on_the_results": {"notes": ["By Löwdin's projections, Nb's d orbitals hold 4.22 electrons, and dxy + dx²−y² − (dxz + dyz)/2 − dz² is −0.01, with z along the axis of Vzz. These counts move charge from anions to cations, so they compare only between sites with like neighbours, and to about 0.03 electron. A positive imbalance makes Vzz more positive, but uneven p orbitals, which aren't counted, often outweigh it.", "At Ni and Rh, a coarser mesh of k-points may change the gradient by up to a quarter, or by 0.04 × 10²¹ V/m² where it is small.", "Where the asymmetry is near 1, Vzz's sign and axis say little."]}, "run_times": {"this_property": ["Our DFT code, r²SCAN single point with electric field gradients (9 atoms, 3,000 k-points): 11 s on 16 vCPUs (AMD EPYC).", "Our DFT code, r²SCAN single point with electric field gradients (9 atoms, 1,440 k-points): 70 s on 4 vCPUs (Intel Xeon).", "Our DFT code, r²SCAN single point (9 atoms, 648 k-points): 35 s on 4 vCPUs (Intel Xeon).", "Together these used 9.9 vCPU-minutes."]}}